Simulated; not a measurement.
{"material": "amorphous Zr₃₉Hf₃₅Ti₁₇La₉ oxide", "nominal_atomic_percent": {"Hf": 11.84, "La": 3.05, "O": 66.16, "Ti": 5.75, "Zr": 13.2}, "how_its_cells_were_made": "The learned potential PET-MAD-S 1.6 cooled 6 melts of about 100 atoms (starting temperature 4200 to 4500 K) at 92 to 99 K/ps, with its pressure corrected to DFT's, to 45% of their starting temperature, and then to 300 K in a few ps. VASP, in r²SCAN+rVV10 without spin, then relaxed each glass's atoms and volume at 0 K. Springs kept the hot anions from pairing. So fast a quench leaves more disorder than a real glass has, and the composition may really crystallise or unmix.", "cell": "Number 2 of 6. One cell's values scatter about the glass's.", "atoms_in_the_cell": {"Hf": 12, "La": 4, "O": 66, "Ti": 5, "Zr": 13}, "structure": {"method": "A learned potential's quench, last relaxed in r²SCAN+rVV10 by our DFT code.", "cubic_cell_side_angstrom": 10.925, "positions_angstrom": {"Hf": [[6.79, 0.89, 7.64], [6.8, 0.39, 4.24], [4.71, 3.4, 9.29], [9.06, 6.32, 9.34], [2.88, 8.16, 8.37], [5.41, 0.13, 10.5], [0.98, 4.29, 2.32], [1.1, 9.59, 5.64], [8.18, 6.27, 2.29], [4.64, 8.86, 5.12], [2.01, 6.47, 5.33], [9.22, 6.46, 5.61]], "La": [[8.63, 0.55, 0.55], [1.81, 0.86, 10.61], [3.95, 5.94, 2.47], [0.17, 7.98, 0.62]], "O": [[10.21, 8.6, 5.19], [8.83, 4.17, 5.19], [8.96, 2.84, 0.74], [5.44, 10.36, 8.51], [1.66, 9.76, 1.07], [3.95, 6.17, 0.09], [6.35, 7.21, 1.78], [10.72, 5.46, 10.26], [1.8, 7.13, 9.67], [2.08, 5.29, 3.71], [5.54, 2.71, 0.44], [10.51, 1.29, 9.75], [8.87, 1.8, 7.55], [4.15, 6.87, 4.7], [4.9, 1.19, 6.67], [1.62, 5.97, 1.25], [2.64, 9.93, 9.15], [5.85, 7.53, 6.17], [9.08, 5.58, 7.4], [2.87, 2.87, 5.35], [8.49, 4.1, 9.38], [5.01, 10.17, 3.58], [4.1, 1.43, 9.47], [4.14, 8.48, 2.05], [5.4, 1.9, 3.82], [0.1, 6.11, 5.17], [5.89, 4.91, 9.97], [6.26, 10.06, 5.88], [8.3, 1.37, 3.1], [7.56, 6.39, 4.29], [5.14, 4.59, 4.2], [3.84, 0.41, 0.97], [4.06, 3.54, 7.42], [4.76, 7.64, 8.81], [2.51, 8.78, 4.32], [6.37, 4.7, 6.42], [2.75, 1.08, 3.07], [7.04, 2.02, 5.76], [5.83, 9.05, 0.02], [9.99, 10.02, 1.55], [7.98, 10.14, 7.94], [10.76, 10.51, 7.11], [2.75, 4.1, 9.5], [9.57, 7.66, 2.62], [9.83, 8.04, 9.76], [7.24, 7.29, 9.05], [6.43, 2.86, 8.21], [1.83, 1.49, 8.23], [9.93, 4.95, 2.45], [7.08, 0.96, 9.8], [7.99, 5.97, 0.25], [0.49, 10.66, 3.98], [0.1, 3.42, 8.28], [7.45, 9.48, 3.16], [0.92, 3.13, 0.63], [0.42, 2.28, 6.19], [6.36, 0.09, 1.44], [3.18, 3.64, 1.98], [2.3, 5.41, 6.89], [2.28, 0.24, 5.92], [7.39, 4.32, 2.28], [0.11, 2.78, 3.42], [3.8, 9.28, 6.83], [8.35, 8.0, 6.71], [1.59, 7.98, 6.79], [8.69, 10.69, 5.13]], "Ti": [[2.28, 5.61, 10.49], [5.91, 9.17, 1.97], [10.7, 1.49, 7.8], [9.13, 9.7, 6.57], [5.94, 5.92, 5.16]], "Zr": [[8.97, 3.26, 3.37], [7.28, 3.89, 0.23], [5.83, 6.96, 10.49], [4.36, 2.1, 2.12], [6.47, 8.62, 7.73], [3.46, 0.31, 7.66], [1.99, 3.49, 7.24], [10.38, 3.47, 10.2], [5.09, 3.01, 5.66], [8.12, 3.69, 7.18], [1.44, 1.63, 4.55], [9.52, 9.61, 3.42], [2.85, 10.01, 2.56]]}}, "density": {"method": "The volume that VASP's r²SCAN+rVV10 gave after the learned potential's quench.", "known_error": "It was 4% from the measured density (root mean square) in 45 oxide glasses and dense films.", "g_per_cm3": 6.59}, "thermal_conductivity": {"method": "Calculated by the harmonic theory of Allen and Feldman, in r²SCAN+rVV10 without spin, by our plane-wave PAW DFT code. That relaxed the cell's atoms again at its volume, to 0.003 eV/Å, and found its force constants by perturbation theory, at 500 eV and Γ. They were interpolated to 4×4×4 wavevectors, with the long-ranged forces of the Born charges. A mode's diffusivity sums its couplings to the others by the heat flux, and we gave that sum's delta function a Gaussian's standard deviation of 1.1 meV, which is four spacings of the lower half of the modes. The modes have Bose–Einstein statistics, and the structure is frozen at every temperature. Anharmonicity, the long free paths of sound waves, any electrons' heat and a film's interfaces are left out.", "known_error": "It usually reads low, and it failed its check on films. For about 55 bulk oxide glasses at room temperature, it gave a median 0.8 of the measured value, and 0.65 to 1.1 for eight in ten. About a quarter of those were measured as diffusivities, which we multiplied by our own heat capacities. For 19 oxide and nitride films the median was 0.8 too, but that range was 0.5 to 1.6, and it predicted the changes between one laboratory's films no better than assuming none. In–Zn and In–Ga–Zn oxides read 0.45 to 0.75, and no oxide of Hf or Zr could be checked. Other temperatures are nearly unchecked, and the cold values can be much lower still, as Si₃N₄'s was at 100 K.", "at_300_k_w_per_m_k": 0.855, "along_x_y_and_z_at_300_k_w_per_m_k": [0.852, 0.855, 0.859], "by_temperature_w_per_m_k": {"100 K": 0.42, "150 K": 0.587, "200 K": 0.708, "250 K": 0.794, "300 K": 0.855, "400 K": 0.93, "500 K": 0.972, "600 K": 0.996}}, "dielectric_response": {"method": "Perturbation theory in r²SCAN+rVV10 by our DFT code, on a shifted 2×2×2 mesh, with the ions' part from the harmonic modes at Γ. One soft mode can dominate that part in a cell.", "known_error": "These weren't themselves checked against measurements. In 356 oxide cells both constants were a median 2% above those of a method in VASP, whose static constant erred by about 25% against measured oxides. That one was 1.6 to 1.8 times too high for five of nine films with much La or Zr, and only 0.4 to 0.6 of the four highest measured constants, those of Nb₂O₅, SrTa₂O₆, LaLuO₃ and a bismuth borate.", "electronic_dielectric_constant": 4.52, "static_dielectric_constant": 21.0, "mean_born_charges_e": {"Hf": 5.02, "La": 4.34, "O": -2.54, "Ti": 4.68, "Zr": 5.14}}, "run_times": ["r²SCAN+rVV10 relaxation, perturbation theory with a field and Allen–Feldman sums in our DFT code (100 atoms): 725 s on 16 vCPUs (AMD EPYC)."]}